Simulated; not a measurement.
{"formula": "Mg4SnSe6", "space_group": "Cc", "property": "refractive index and optical absorption", "method": {"name": "r²SCAN+rVV10 by independent particles, moved to HSE06's gap, without excitons, local fields, phonons or spin–orbit coupling", "program": "dft", "known_error": "In our tests on 54 crystals with direct gaps over 1.2 eV, it missed the refractive index measured below the gap by 3% on average, while Abbe numbers were about a quarter too high, and absorption near the edge was often only half the measured."}, "notes": ["The onsets share the error of HSE06's gap. In our tests on 150 semiconductors to which it gave 1 to 4 eV, HSE06 missed the measured gap by 0.3 eV on average, and was up to about 1 eV too narrow in ionic ones.", "The remaining notes are on the crystal's structure and ground state.", "The gap in r²SCAN+rVV10 is typically 20 to 30% too narrow, by our tests."], "caution": "Some of these results are doubtful; see the notes after them.", "values": {"refractive_index_at_long_wavelengths": 2.35, "electronic_permittivity": 5.52, "refractive_index_at_589_nm": 2.52, "refractive_index_at_589_nm_by_polarisation": {"at 30° from c": 2.44, "at 12° from a": 2.48, "along b": 2.63}, "birefringence_at_long_wavelengths": 0.135, "birefringence_at_589_nm": 0.19, "abbe_number": null, "onset_of_direct_absorption_at_1_per_μm_eV": 2.74, "onset_above_band_gap_eV": 0.05, "onset_of_direct_absorption_at_10_per_μm_eV": 3.3, "direct_absorption_at_589_nm_per_μm": 0, "efficiency_of_an_ideal_solar_cell_0.5_μm_thick_by_direct_absorption_percent": 8.0}, "structure": {"cell": {"a": 12.886, "b": 7.339, "c": 13.01, "beta": 108.16}, "sites": [["Mg", "4a", 0, 0.1007, 0], ["Mg", "4a", 0.1253, 0.1031, 0.7897], ["Mg", "4a", 0.152, 0.3814, 0.4848], ["Mg", "4a", 0.3499, 0.1494, 0.1223], ["Sn", "4a", 0.4153, 0.2772, 0.7435], ["Se", "4a", 0.0331, 0.2228, 0.5891], ["Se", "4a", 0.1172, 0.2661, 0.2883], ["Se", "4a", 0.1707, 0.266, 0.9825], ["Se", "4a", 0.3288, 0.0164, 0.8035], ["Se", "4a", 0.345, 0.2156, 0.5418], ["Se", "4a", 0.3928, 0.4018, 0.2919]], "relaxed_in": "r²SCAN+rVV10", "starting_structure": "a calculated one from the Alexandria database"}, "ground_state": {"method": "r²SCAN+rVV10", "program": "dft", "energy_above_hull_meV_per_atom": 100, "magnetic_order": "none"}, "notes_on_the_results": {"notes": ["Every transition is moved up by 0.44 eV, which makes the least direct gap 2.68 eV, as in HSE06. That is also its band gap.", "The transition across r²SCAN+rVV10's least direct gap, at Γ, is allowed: its Kane energy 2|p|²/m is 1.90 eV, as a mean over polarisations. Another strong transition lies only 0.03 eV higher, and isn't counted.", "Some polarisation reaches 1 per μm at 2.70 eV, and at 2.82 eV all of them do, a spread of 0.12 eV. The first polarisation lies nearly perpendicular to the bc plane and the last along b, 90° apart.", "Up to 10 eV, the mean ε₂, smoothed by 0.1 eV, has peaks of 3.7 at 3.9 eV and 8.8 at 6.1 eV.", "The mean index rises by 0.1701 from 656 to 486 nm, for an Abbe number of 8.9, which doesn't count, since the crystal absorbs at or near those wavelengths.", "Sunlight (AM1.5G) offers 4.2 mA/cm² above the band gap of 2.68 eV, of which a film 500 nm thick on a mirror, with no reflection at its front, absorbs 3.7. With only the radiative loss of a perfect absorber with that gap, a film's efficiency would be 8.0%.", "Spin–orbit coupling, which is left out, narrows the least direct gap by 0.10 eV, and may move the onsets by as much."]}, "run_times": {"this_property": ["HSE06 single point with band energies (22 atoms, 18 k-points, bands at 5 k-points): 42 s on 32 vCPUs (Intel Xeon).", "r²SCAN+rVV10 single point with independent-particle optics (22 atoms, 32 k-points, 255 bands, k·p interpolation between the k-points): 57 s on 16 vCPUs (Intel Xeon).", "r²SCAN+rVV10 single point with independent-particle optics (22 atoms, 32 k-points, 1 k-point for the optics, 40 empty bands): 38 s on 16 vCPUs (Intel Xeon).", "Together these used 48 vCPU-minutes."]}}